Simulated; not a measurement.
{"formula": "Lu2NCl3", "space_group": "C2/m", "property": "spin–orbit splittings at the band edges", "method": {"name": "r²SCAN with spin–orbit coupling", "program": "dft", "known_error": "In our tests on 11 semiconductors with no atom heavier than tellurium, r²SCAN's split-off energies were typically 5% under the measured ones (in Carrier and Wei, arXiv:cond-mat/0403409), while its gaps are usually too narrow, and its spin splittings have had only one test against measurement (Sakano et al., arXiv:1205.3005)."}, "notes": ["The bands, and so the gap, were made self-consistent with spin–orbit coupling, with no atom moved.", "The crystal has an inversion, which with time reversal keeps every level twofold, so no band's spins are split.", "Coordinates of k are in the reciprocal axes of the conventional cell.", "The remaining notes are on the crystal's structure and ground state.", "The gap of a halide in r²SCAN+rVV10 is typically 25 to 35% too narrow, by our tests."], "caution": "The crystal's structure or ground state is in some doubt; see the notes after the results.", "structure": {"cell": {"a": 15.428, "b": 3.699, "c": 10.285, "beta": 120.53}, "sites": [["Lu", "4i", 0.0866, 0, 0.4535], ["Lu", "4i", 0.3632, 0, 0.2066], ["N", "4i", 0.0768, 0, 0.6577], ["Cl", "4i", 0.1629, 0, 0.0164], ["Cl", "4i", 0.2739, 0, 0.3861], ["Cl", "4i", 0.4494, 0, 0.7565]], "relaxed_in": "r²SCAN+rVV10", "starting_structure": "a calculated one from the Alexandria database"}, "values": {"r²SCAN_gap_without_the_coupling_eV": 2.33, "r²SCAN_gap_with_the_coupling_eV": 2.32, "valence_top_at": "near k = (0, 0.5, 0.5)", "conduction_bottom_at": "zone-boundary point k = (1, 0, 0)", "valence_spin_splitting_meV": 0, "valence_spin_splitting_coefficient_α_eV_Å": 0, "conduction_spin_splitting_meV": 0, "conduction_spin_splitting_coefficient_α_eV_Å": 0}, "ground_state": {"method": "r²SCAN+rVV10", "program": "dft", "energy_above_hull_meV_per_atom": 14, "magnetic_order": "none"}, "notes_on_the_results": {"notes": ["Without the coupling, neither edge is a threefold level that lies clear of the other bands, so no split-off energy is given.", "The remaining notes are on the crystal's structure and ground state.", "The crystal's strongest bonds, judged by their lengths, formed layers before its relaxation, and now form a three-dimensional network."]}, "run_times": {"this_property": ["r²SCAN single point, 2 runs (12 atoms): 14 s (40 k-points) and 45 s (160 k-points) on 4 vCPUs (Intel Xeon).", "r²SCAN single point with band energies (12 atoms, 40 k-points, bands at 99 k-points): 7 s on 16 vCPUs (AMD EPYC).", "r²SCAN single point with band energies, 2 runs (12 atoms, 40 k-points): 18 s (bands at 15 k-points) and 31 s (bands at 47 k-points) on 4 vCPUs (Intel Xeon).", "r²SCAN+SOC single point with band energies (12 atoms, 40 k-points, with a search for the band edges over many further k-points): 26 s on 16 vCPUs (Intel Xeon).", "Together these used 16 vCPU-minutes."]}}